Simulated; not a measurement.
{"formula": "La2MgInN", "space_group": "P4/mmm", "property": "relaxed structure and formation energy", "method": {"name": "r²SCAN", "program": "dft", "known_error": "On compounds other than oxides and halides in our tests, it missed measured formation enthalpies by 0.06 eV per atom and volumes by 1.6% on average. Its competing phases and elements may have used any of our builds. Put on one zero, their energies agreed within 0.13 meV per atom in nine of ten, but about one magnetic run in fifty ended in another state."}, "notes": ["A learned potential took the relaxation's first steps, and DFT finished it. No distortion of lower symmetry was looked for, except any that an order of spins or orbitals brings, so the crystal may be unstable against one.", "The hull is built from a list of measured and predicted phases of these elements, in the same method. Most of those were relaxed by a learned potential and then loosely by DFT, which in a few left the potential's cell as it was.", "The states at the Fermi level are averaged over about 0.1 eV.", "Our list of phases has no other structure of this formula, so none was compared."], "values": {"formation_energy_eV_per_atom": -0.872, "energy_above_hull_meV_per_atom": 66, "cohesive_energy_eV_per_atom": 4.22, "band_gap_eV": 0.0, "states_at_fermi_level_per_eV_per_atom": 0.25, "unenhanced_sommerfeld_coefficient_mJ_per_K2_per_mol_of_atoms": 0.6, "density_g_per_cm3": 5.95, "volume_Å3_per_atom": 24.04, "magnetic_order": "none", "dimensions_of_bonding": 3, "is_polar": false, "nearest_neighbours_Å": {"Mg–N": 2.26, "La–N": 2.58, "La–In": 3.43}, "neighbours": {"La": "2 N at 2.58 Å (180° apart), 4 Mg at 3.43 Å, 4 In at 3.43 Å and 4 La at 3.65 Å", "Mg": "2 N at 2.26 Å (180° apart), 8 La at 3.43 Å and 4 In at 3.65 Å", "In": "8 La at 3.43 Å and 4 Mg at 3.65 Å [cuboctahedron]", "N": "2 Mg at 2.26 Å (180° apart) and 4 La at 2.58 Å [NMg₂La₄ octahedron]"}, "lowest_mixture_of_other_formulas": [{"formula": "LaMgIn", "space_group": "P-62m", "share_of_atoms": 0.6, "formation_energy_eV_per_atom": -0.542, "structure_is_by_analogy": true}, {"formula": "LaN", "space_group": "I4mm", "share_of_atoms": 0.4, "formation_energy_eV_per_atom": -1.531, "structure_is_from": "our own calculations"}], "energy_above_that_mixture_meV_per_atom": 66}, "structure": {"cell": {"a": 5.162, "c": 4.512}, "sites": [["La", "2e", 0, 0.5, 0.5], ["Mg", "1a", 0, 0, 0], ["In", "1c", 0.5, 0.5, 0], ["N", "1b", 0, 0, 0.5]], "relaxed_in": "r²SCAN", "before_relaxation": {"source": "a calculated one from the Alexandria database", "space_group": "P4/mmm", "cell": {"a": 5.155, "c": 4.536}, "sites": [["La", "2e", 0, 0.5, 0.5], ["Mg", "1a", 0, 0, 0], ["In", "1c", 0.5, 0.5, 0], ["N", "1b", 0, 0, 0.5]]}}, "notes_on_the_results": {"notes": ["The formation energy is relative to double hcp La, hcp Mg, tetragonal In and N₂ molecules.", "The LaN in the mixture lies 12 meV per atom below a measured form, which is in space group Fm-3m (COD 1537959).", "No lower state came from starting with parallel spins.", "Its electrons could fill whole bands, but these overlap the next by at least 0.70 eV."]}, "run_times": {"relaxation_and_ground_state": ["The learned potential PET-MAD, first guess at the structure, which DFT may not use (5 atoms): 9 s on 4 vCPUs (AMD EPYC).", "r²SCAN single point, 5 runs (5 atoms): from 3 s (250 k-points, light settings) to 12 s (250 k-points, spin-polarised, light settings) on 4 vCPUs (AMD EPYC), summing to 45 s.", "r²SCAN relaxation (5 atoms, 300 k-points, 5 steps): 13 s on 4 vCPUs (AMD EPYC).", "r²SCAN single point with band energies (5 atoms, 360 k-points, bands at 183 k-points): 11 s on 4 vCPUs (AMD EPYC).", "Together these used 5.2 vCPU-minutes."]}}